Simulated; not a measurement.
{"formula": "K3OCl", "space_group": "Pnma", "property": "infrared spectrum", "method": {"name": "r²SCAN+rVV10, from the harmonic vibrations at Γ and the Born charges, with the response to a field in r²SCAN", "program": "dft", "known_error": "In our tests of r²SCAN on 200 measured infrared and Raman lines of 41 crystals, half of the frequencies were within 1.6% and nine in ten within 7%, soft ones worst, but no intensity was compared with a measurement."}, "notes": ["By symmetry, the optical modes are 7Ag + 5B1g + 7B2g + 5B3g, seen in Raman spectra alone; 9B1u + 7B2u + 9B3u, seen in infrared spectra alone; and 8Au, seen in neither.", "Only a few kinds of bond are examined in naming a mode's motion, so it may also stretch others.", "The lines are at their harmonic, transverse frequencies. Stability away from Γ wasn't calculated. Intensities are areas, averaged over directions and for a mole of the formula as it's written. A relative one has the largest as 100, and is null where symmetry forbids the line. Brackets give the direction of the field that is absorbed. Only the main shares of the kinetic energy are given.", "The remaining notes are on the crystal's structure and ground state.", "The gap in r²SCAN+rVV10 is typically 20 to 30% too narrow, by our tests."], "caution": "Some of these results are doubtful; see the notes after them.", "values": {"infrared_active_lines": 25, "strongest_line_cm-1": 250, "its_intensity_km_per_mol": 271, "total_intensity_km_per_mol": 1208, "highest_polar_longitudinal_frequency_cm-1": 350, "lines": [{"frequency_cm-1": 41, "symmetry": "Au", "relative_intensity": null, "raman_active": false, "kinetic_energy": "K 86%"}, {"frequency_cm-1": 42, "symmetry": "Ag", "relative_intensity": null, "raman_active": true, "kinetic_energy": "K 98%"}, {"frequency_cm-1": 51, "symmetry": "B2u (∥ b)", "relative_intensity": 7, "raman_active": false, "kinetic_energy": "K 86%"}, {"frequency_cm-1": 51, "symmetry": "B1g", "relative_intensity": null, "raman_active": true, "kinetic_energy": "K 100%"}, {"frequency_cm-1": 57, "symmetry": "B2g", "relative_intensity": null, "raman_active": true, "kinetic_energy": "K 100%"}, {"frequency_cm-1": 58, "symmetry": "B1u (∥ c)", "relative_intensity": 0, "raman_active": false, "kinetic_energy": "K 66%, Cl 31%"}, {"frequency_cm-1": 62, "symmetry": "Ag", "relative_intensity": null, "raman_active": true, "kinetic_energy": "K 56%, Cl 44%"}, {"frequency_cm-1": 63, "symmetry": "Au", "relative_intensity": null, "raman_active": false, "kinetic_energy": "K 73%, Cl 27%"}, {"frequency_cm-1": 63, "symmetry": "B3u (∥ a)", "relative_intensity": 3, "raman_active": false, "kinetic_energy": "K 67%, Cl 31%"}, {"frequency_cm-1": 66, "symmetry": "B1u (∥ c)", "relative_intensity": 5, "raman_active": false, "kinetic_energy": "K 93%"}, {"frequency_cm-1": 70, "symmetry": "B1g", "relative_intensity": null, "raman_active": true, "kinetic_energy": "K 67%, Cl 33%"}, {"frequency_cm-1": 72, "symmetry": "B3g", "relative_intensity": null, "raman_active": true, "kinetic_energy": "K 84%, Cl 16%"}, {"frequency_cm-1": 74, "symmetry": "B2g", "relative_intensity": null, "raman_active": true, "kinetic_energy": "Cl 51%, K 49%"}, {"frequency_cm-1": 76, "symmetry": "Ag", "relative_intensity": null, "raman_active": true, "kinetic_energy": "K 98%"}, {"frequency_cm-1": 81, "symmetry": "B3u (∥ a)", "relative_intensity": 6, "raman_active": false, "kinetic_energy": "K 89%"}, {"frequency_cm-1": 95, "symmetry": "B3u (∥ a)", "relative_intensity": 0, "raman_active": false, "kinetic_energy": "K 63%, Cl 33%"}, {"frequency_cm-1": 97, "symmetry": "B1u (∥ c)", "relative_intensity": 5, "raman_active": false, "kinetic_energy": "K 59%, Cl 40%"}, {"frequency_cm-1": 104, "symmetry": "B2u (∥ b)", "relative_intensity": 15, "raman_active": false, "kinetic_energy": "Cl 44%, K 42%"}, {"frequency_cm-1": 104, "symmetry": "Au", "relative_intensity": null, "raman_active": false, "kinetic_energy": "K 44%, Cl 41%, O 15%"}, {"frequency_cm-1": 106, "symmetry": "B3g", "relative_intensity": null, "raman_active": true, "kinetic_energy": "Cl 77%, K 23%"}, {"frequency_cm-1": 107, "symmetry": "Au", "relative_intensity": null, "raman_active": false, "kinetic_energy": "K 68%, O 26%"}, {"frequency_cm-1": 107, "symmetry": "Ag", "relative_intensity": null, "raman_active": true, "kinetic_energy": "Cl 76%, K 24%"}, {"frequency_cm-1": 108, "symmetry": "B2g", "relative_intensity": null, "raman_active": true, "kinetic_energy": "K 64%, Cl 36%"}, {"frequency_cm-1": 112, "symmetry": "B2g", "relative_intensity": null, "raman_active": true, "kinetic_energy": "Cl 74%, K 26%"}, {"frequency_cm-1": 119, "symmetry": "B1u (∥ c)", "relative_intensity": 12, "raman_active": false, "kinetic_energy": "K 76%, Cl 23%"}, {"frequency_cm-1": 119, "symmetry": "B3u (∥ a)", "relative_intensity": 11, "raman_active": false, "kinetic_energy": "Cl 50%, K 49%"}, {"frequency_cm-1": 125, "symmetry": "Ag", "relative_intensity": null, "raman_active": true, "kinetic_energy": "K 73%, Cl 27%"}, {"frequency_cm-1": 129, "symmetry": "B1g", "relative_intensity": null, "raman_active": true, "kinetic_energy": "Cl 53%, K 47%"}, {"frequency_cm-1": 130, "symmetry": "B2u (∥ b)", "relative_intensity": 0, "raman_active": false, "kinetic_energy": "K 61%, Cl 25%"}, {"frequency_cm-1": 133, "symmetry": "B3g", "relative_intensity": null, "raman_active": true, "kinetic_energy": "K 93%"}, {"frequency_cm-1": 133, "symmetry": "B1u (∥ c)", "relative_intensity": 0, "raman_active": false, "kinetic_energy": "Cl 51%, K 40%"}, {"frequency_cm-1": 134, "symmetry": "B2g", "relative_intensity": null, "raman_active": true, "kinetic_energy": "K 84%, Cl 16%"}, {"frequency_cm-1": 135, "symmetry": "B3u (∥ a)", "relative_intensity": 6, "raman_active": false, "kinetic_energy": "K 69%, O 16%"}, {"frequency_cm-1": 137, "symmetry": "Au", "relative_intensity": null, "raman_active": false, "kinetic_energy": "K 70%, Cl 16%"}, {"frequency_cm-1": 138, "symmetry": "Ag", "relative_intensity": null, "raman_active": true, "kinetic_energy": "K 58%, Cl 42%"}, {"frequency_cm-1": 139, "symmetry": "B2u (∥ b)", "relative_intensity": 22, "raman_active": false, "kinetic_energy": "K 81%, O 18%"}, {"frequency_cm-1": 144, "symmetry": "B1g", "relative_intensity": null, "raman_active": true, "kinetic_energy": "K 99%", "motion": "stretches K–O"}, {"frequency_cm-1": 147, "symmetry": "Ag", "relative_intensity": null, "raman_active": true, "kinetic_energy": "K 94%"}, {"frequency_cm-1": 147, "symmetry": "B3g", "relative_intensity": null, "raman_active": true, "kinetic_energy": "K 100%", "motion": "stretches K–O"}, {"frequency_cm-1": 148, "symmetry": "B3u (∥ a)", "relative_intensity": 19, "raman_active": false, "kinetic_energy": "K 56%, Cl 40%"}, {"frequency_cm-1": 152, "symmetry": "B1u (∥ c)", "relative_intensity": 22, "raman_active": false, "kinetic_energy": "K 64%, Cl 25%"}, {"frequency_cm-1": 153, "symmetry": "B2g", "relative_intensity": null, "raman_active": true, "kinetic_energy": "K 78%, Cl 22%"}, {"frequency_cm-1": 201, "symmetry": "B1g", "relative_intensity": null, "raman_active": true, "kinetic_energy": "K 88%"}, {"frequency_cm-1": 206, "symmetry": "B2g", "relative_intensity": null, "raman_active": true, "kinetic_energy": "K 100%", "motion": "stretches K–O"}, {"frequency_cm-1": 217, "symmetry": "B3g", "relative_intensity": null, "raman_active": true, "kinetic_energy": "K 100%", "motion": "stretches K–O"}, {"frequency_cm-1": 249, "symmetry": "B2u (∥ b)", "relative_intensity": 21, "raman_active": false, "kinetic_energy": "O 69%, K 31%", "motion": "stretches K–O"}, {"frequency_cm-1": 250, "symmetry": "B3u (∥ a)", "relative_intensity": 100, "raman_active": false, "kinetic_energy": "O 69%, K 30%", "motion": "stretches K–O"}, {"frequency_cm-1": 251, "symmetry": "B1u (∥ c)", "relative_intensity": 90, "raman_active": false, "kinetic_energy": "O 70%, K 30%", "motion": "stretches K–O"}, {"frequency_cm-1": 251, "symmetry": "Au", "relative_intensity": null, "raman_active": false, "kinetic_energy": "O 71%, K 29%", "motion": "stretches K–O"}, {"frequency_cm-1": 262, "symmetry": "Au", "relative_intensity": null, "raman_active": false, "kinetic_energy": "O 72%, K 28%", "motion": "stretches K–O"}, {"frequency_cm-1": 263, "symmetry": "B2u (∥ b)", "relative_intensity": 73, "raman_active": false, "kinetic_energy": "O 72%, K 28%", "motion": "stretches K–O"}, {"frequency_cm-1": 300, "symmetry": "B1u (∥ c)", "relative_intensity": 11, "raman_active": false, "kinetic_energy": "O 97%", "motion": "stretches K–O"}, {"frequency_cm-1": 301, "symmetry": "B2u (∥ b)", "relative_intensity": 10, "raman_active": false, "kinetic_energy": "O 98%", "motion": "stretches K–O"}, {"frequency_cm-1": 302, "symmetry": "Au", "relative_intensity": null, "raman_active": false, "kinetic_energy": "O 98%", "motion": "stretches K–O"}, {"frequency_cm-1": 305, "symmetry": "B3u (∥ a)", "relative_intensity": 4, "raman_active": false, "kinetic_energy": "O 96%", "motion": "stretches K–O"}, {"frequency_cm-1": 313, "symmetry": "B1u (∥ c)", "relative_intensity": 0, "raman_active": false, "kinetic_energy": "O 98%", "motion": "stretches K–O"}, {"frequency_cm-1": 340, "symmetry": "B3u (∥ a)", "relative_intensity": 0, "raman_active": false, "kinetic_energy": "O 95%", "motion": "stretches K–O"}]}, "structure": {"cell": {"a": 7.265, "b": 10.146, "c": 7.09}, "sites": [["K", "4c", 0.022, 0.25, 0.0721], ["K", "8d", 0.2082, 0.0383, 0.7069], ["O", "4a", 0, 0, 0], ["Cl", "4c", 0.4532, 0.25, 0.9876]], "relaxed_in": "r²SCAN+rVV10", "starting_structure": "a calculated one from the Materials Project"}, "ground_state": {"method": "r²SCAN+rVV10", "program": "dft", "energy_above_hull_meV_per_atom": 23, "magnetic_order": "none"}, "notes_on_the_results": {"notes": ["The second strongest line, at 251 cm⁻¹, is 90% as strong as the strongest, so a small error could make them change places.", "The Born charges, as means over directions and each element's atoms, are 1.09 for K, −2.13 for O and −1.15 for Cl.", "The remaining notes are on the crystal's structure and ground state.", "Only estimates put some other structures of this formula higher, so one may still be lower. They rest on stored DFT results in the DFT code's r²SCAN, shifted by a fit to the scale of the DFT code's r²SCAN+rVV10. Only the shift depends on structures that a learned potential relaxed."]}, "run_times": {"this_property": ["r²SCAN+rVV10 finite-difference Γ-point phonons with their ground state (20 atoms, 54 k-points): 2.7 min on 16 vCPUs (AMD EPYC).", "r²SCAN DFPT permittivity and Born charges with their ground state (20 atoms, 54 k-points, further k-points of its own for the field's response): 38 s on 16 vCPUs (AMD EPYC).", "Together these used 53 vCPU-minutes."]}}